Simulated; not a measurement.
{"formula": "Sc5Ti3N8", "space_group": "R-3m", "property": "plasma frequency and Fermi velocity", "method": {"name": "r²SCAN", "program": "The DFT code and BoltzTraP2 26.3.1", "known_error": "In our tests on 28 metals, its plasma frequencies missed the measured ones by 13% in the median and were mostly too high, most of all in the magnets Fe and FeSn, at 1.7 and 2.6 times the measured."}, "notes": ["BoltzTraP2 interpolated the bands from 344 irreducible k-points. The sums over the Fermi surface are at 300 K, without spin–orbit coupling. The plasma frequency is Drude's, unscreened. All electrons are taken to have one mean free path λ, which isn't calculated. Correlations that make electrons heavier are left out."], "values": {"plasma_frequency_eV": 5.19, "rms_fermi_velocity_1e5_m_per_s": 6.56, "resistivity_times_mean_free_path_1e-16_ohm_m2": 12.3, "lowest_plasma_frequency_eV": 5.04, "highest_plasma_frequency_eV": 5.26, "resistivity_times_mean_free_path_along_best_axis_1e-16_ohm_m2": 12.1, "resistivity_times_mean_free_path_along_worst_axis_1e-16_ohm_m2": 12.5}, "structure": {"cell": {"a": 6.193, "c": 15.229}, "sites": [["Sc", "3a", 0, 0, 0], ["Sc", "3b", 0, 0, 0.5], ["Sc", "9d", 0.5, 0, 0.5], ["Ti", "9e", 0.5, 0, 0], ["N", "6c", 0, 0, 0.2545], ["N", "18h", 0.1632, 0.8368, 0.5868]], "relaxed_in": "r²SCAN", "starting_structure": "a calculated one from the Alexandria database"}, "ground_state": {"method": "r²SCAN", "program": "dft", "energy_above_hull_meV_per_atom": 4, "magnetic_order": "none"}, "notes_on_the_results": {"notes": ["The plasma frequency is 5.26 eV in the ab plane and 5.04 along c, with a root mean square of 5.19.", "The resistivity times λ is 12.1 × 10⁻¹⁶ Ω m² in the ab plane and 12.5 along c, with a harmonic mean of 12.3."]}, "run_times": {"this_property": ["r²SCAN single point with band energies, 5 runs (16 atoms, 320 k-points): from 8 s (bands at 49 k-points) to 14 s (bands at 344 k-points) on 16 vCPUs (AMD EPYC), summing to 55 s.", "BoltzTraP2, band interpolation and Boltzmann transport, 3 runs (16 atoms, 5 bands): from 8 s (146 irreducible k-points) to 9 s (344 irreducible k-points) on 4 vCPUs (Intel Xeon), summing to 26 s.", "Together these used 16 vCPU-minutes."]}}